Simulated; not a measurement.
{"formula": "Tl2TiF6", "space_group": "P-3m1", "property": "refractive index and optical absorption", "method": {"name": "r²SCAN by independent particles, moved to HSE06's gap, without excitons, local fields, phonons or spin–orbit coupling", "program": "dft", "known_error": "In our tests on 54 crystals with direct gaps over 1.2 eV, it missed the refractive index measured below the gap by 3% on average, while Abbe numbers were about a quarter too high, and absorption near the edge was often only half the measured."}, "notes": ["If p, d or f levels of Tl form a band edge, spin–orbit coupling mixes them, which can brighten a weak or forbidden transition, though not one that parity forbids.", "The onsets share the error of HSE06's gap. We have no test on such crystals, and in our tests on other compounds of early transition metals HSE06 was usually wider than the measured gap, mostly an edge of absorption, by 0.4 to 1.0 eV.", "In our tests on five halides of Tl or Pb, HSE06's gap with the coupling was 0.4 to 1.0 eV narrower than the measured one.", "The remaining notes are on the crystal's structure and ground state.", "The gap of a halide in r²SCAN is typically 25 to 35% too narrow, by our tests."], "structure": {"cell": {"a": 5.923, "c": 4.777}, "sites": [["Tl", "2d", "1/3", "2/3", 0.311], ["Ti", "1a", 0, 0, 0], ["F", "6i", 0.1515, 0.8485, 0.7797]], "relaxed_in": "r²SCAN", "starting_structure": "a calculated one from the Materials Project"}, "values": {"refractive_index_at_long_wavelengths": 1.8, "electronic_permittivity": 3.22, "refractive_index_at_589_nm": 1.83, "refractive_index_at_589_nm_by_polarisation": {"across c": 1.84, "along c": 1.81}, "birefringence_at_long_wavelengths": 0.031, "birefringence_at_589_nm": 0.033, "abbe_number": 34, "onset_of_direct_absorption_at_1_per_μm_eV": 5.23, "onset_above_band_gap_eV": 0.11, "onset_of_direct_absorption_at_10_per_μm_eV": 5.32, "direct_absorption_at_589_nm_per_μm": 0, "efficiency_of_an_ideal_solar_cell_0.5_μm_thick_by_direct_absorption_percent": 0.0}, "ground_state": {"method": "r²SCAN", "program": "dft", "energy_above_hull_meV_per_atom": 0, "magnetic_order": "none"}, "notes_on_the_results": {"notes": ["Every transition is moved up by 1.00 eV, which makes the least direct gap 5.23 eV, as in HSE06. The band gap in HSE06 is 5.12 eV, and without phonons nothing is absorbed between the two.", "The transition across r²SCAN's least direct gap, at L, is weak: its Kane energy 2|p|²/m is 0.36 eV, as a mean over polarisations (0.47 across c and 0.12 along c). That is summed over the 2 transitions within about 0.03 eV of the lowest. The first transition at that point whose mean Kane energy is 1 eV or more lies 1.37 eV higher. But absorption is strong just above that gap, so the transition across the least direct gap doesn't describe the edge.", "The polarisations' onsets lie close together: their spread, from where one reaches 1 per μm to where all do, is 0.01 eV.", "Up to 12 eV, the mean ε₂, smoothed, has peaks of 1.4 at 5.5 eV, 7.7 at 7.1 eV, 4.6 at 9.0 eV and 4.6 at 10.3 eV."]}, "run_times": {"this_property": ["HSE06 single point (9 atoms, 48 k-points): 10 s on 16 vCPUs (Intel Xeon).", "r²SCAN single point with independent-particle optics, 2 runs (9 atoms, 150 k-points): 6 s (1 k-point for the optics, 23 empty bands) and 2.9 min (36 empty bands) on 4 vCPUs (AMD EPYC).", "Together these used 15 vCPU-minutes."]}}